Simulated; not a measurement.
{"formula": "Ba4ZrN4", "space_group": "P-1", "property": "surface energy and band edges", "of": {"face": "(0 1 1)", "termination": "Ba, with Ba at 0.86 Å and N at 0.97 Å beneath it as cut"}, "method": {"name": "r²SCAN on a slab, with HSE06 for the band edges that are marked so", "program": "dft", "known_error": "In our tests on ten faces, ionisation energies were on average 0.4 eV off in HSE06 and 0.8 in r²SCAN, and up to 1.1 and 1.7 too low (MgO), and seven faces' affinities 0.3 and 0.4 eV off on average, and up to 0.9 and 1.2; the surface energy is untested."}, "notes": ["The band edges are the crystal's own, and leave out the face's states in the gap.", "The cut breaks 11.5 Ba–N (2.72 to 3.15 Å) bonds per nm², for the two new faces together.", "The slab is bare and stoichiometric. A learned potential (PET-OMat) chose its cut and starting positions, from which r²SCAN relaxed it, with its middle held. A reconstruction may have been missed.", "The remaining notes are on the crystal's structure and ground state.", "The gap in r²SCAN is typically 20 to 30% too narrow, by our tests."], "caution": "Some of these results are doubtful; see the notes after them.", "structure": {"cell": {"a": 6.857, "b": 6.87, "c": 9.99, "alpha": 71.71, "beta": 78.7, "gamma": 65.79}, "sites": [["Ba", "2i", 0.2152, 0.4766, 0.118], ["Ba", "2i", 0.2367, 0.9204, 0.3378], ["Ba", "2i", 0.2453, 0.2618, 0.5351], ["Ba", "2i", 0.2824, 0.008, 0.9368], ["Zr", "2i", 0.2801, 0.6578, 0.7419], ["N", "2i", 0.0366, 0.8265, 0.8725], ["N", "2i", 0.1114, 0.6786, 0.5785], ["N", "2i", 0.4486, 0.3462, 0.8746], ["N", "2i", 0.487, 0.832, 0.6858]], "relaxed_in": "r²SCAN", "starting_structure": "a calculated one from the Materials Project", "slab": {"atoms": 54, "thickness_A": 17.5, "surface_cell": {"a": 6.86, "b": 10.19, "gamma": 85.2}}}, "values": {"surface_energy_J_per_m2": 0.54, "ionisation_energy_eV": 1.69, "electron_affinity_eV": 0.38, "ionisation_energy_hse06_eV": 1.91, "electron_affinity_hse06_eV": 0.07, "gap_at_face_eV": 0.46, "empty_surface_states_below_conduction_bottom_eV": 0.84, "tensile_surface_stress_averaged_over_directions_N_per_m": 0.8, "outer_atoms_move_out_from_slab_middle_A": {"Ba": -0.13}}, "ground_state": {"method": "r²SCAN", "program": "dft", "energy_above_hull_meV_per_atom": 20, "magnetic_order": "none"}, "notes_on_the_results": {"notes": ["The ionisation energy lies outside the usual range, so it may be wrong.", "The lowest of the face's empty states lies only 1.23 eV under the vacuum level, and so may reach well outside the face."]}, "run_times": {"this_property": ["The learned potential PET-OMat, first guess at the structure, which DFT may not use (18 atoms): 9 s on 4 vCPUs (Intel Xeon).", "The learned potential PET-OMat, screening and relaxations of candidate slabs, 3 runs (at most 128 atoms): from 67 s (1 face) to 8.5 min (20 faces) on 16 vCPUs (Intel Xeon), summing to 12 min.", "r²SCAN relaxation in a fixed cell (36 atoms, 6 k-points, cell with vacuum, 6 steps): 43 s on 4 vCPUs (Intel Xeon 6975P-C).", "r²SCAN single point, 2 runs: 25 s (18 atoms, 90 k-points) and 72 s (36 atoms, 15 k-points, cell with vacuum) on 4 vCPUs (Intel Xeon).", "r²SCAN relaxation in a fixed cell, 7 runs (cell with vacuum): from 42 s (54 atoms, 12 k-points, 6 steps) to 1.8 min (126 atoms, 4 k-points, 7 steps) on 16 vCPUs, summing to 9.2 min.", "r²SCAN single point, 13 runs: from 10 s (36 atoms, 6 k-points, cell with vacuum) to 92 s (126 atoms, 6 k-points, cell with vacuum) on 16 vCPUs, summing to 9.7 min.", "r²SCAN single point with band energies, 5 runs: from 8 s (18 atoms, 48 k-points, bands at 1 k-point) to 5.9 min (126 atoms, 6 k-points, bands at 14 k-points, cell with vacuum) on 16 vCPUs, summing to 12 min.", "r²SCAN single point with band energies (18 atoms, 18 k-points, bands at 1 k-point): 10 s on 4 vCPUs (AMD EPYC).", "HSE06 single point with band energies (18 atoms, 48 k-points, bands at 2 k-points): 21 s on 32 vCPUs (AMD EPYC).", "HSE06 single point, 4 runs (cell with vacuum): from 67 s (36 atoms, 9 k-points) to 7.7 min (90 atoms, 4 k-points) on 16 vCPUs (AMD EPYC), summing to 16 min.", "Together these used 16 vCPU-hours.", "These runs were for 4 cuts of its faces together."]}}